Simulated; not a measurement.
{"formula": "Ti2O", "space_group": "P-3m1", "property": "surface energy and work function", "of": {"face": "(0 1 -1 1)", "termination": "Ti, with O at 0.15 Å beneath it as cut"}, "method": {"name": "r²SCAN on a slab", "program": "dft", "known_error": "In our r²SCAN tests, work functions were 0.2 eV too low on average and up to 0.7 (37 faces of 16 crystals), and five elements' mean surface energies within 21% of measurement; compounds' are untested."}, "notes": ["The surface stress is rough: in our test on one face of a metal, it went from 0.8 to 1.9 N/m with the mesh and the thickness.", "The cut breaks 43.5 Ti–Ti (2.80 to 3.10 Å) and 12.4 Ti–O (2.14 Å) bonds per nm², for the two new faces together.", "The slab is bare and stoichiometric. A learned potential (PET-OMat) chose its cut and starting positions, from which r²SCAN relaxed it. A reconstruction may have been missed, and no other thickness was tried.", "The remaining notes are on the crystal's structure and ground state.", "A real form can lie above another if it is made at high pressure or temperature. DFT can also misrank two forms, as r²SCAN puts rutile above anatase, and hcp Co above bcc."], "caution": "The crystal's structure or ground state is in some doubt; see the notes after the results.", "values": {"surface_energy_J_per_m2": 1.82, "work_function_eV": 3.5, "tensile_surface_stress_averaged_over_directions_N_per_m": 2.6, "outer_atoms_move_out_from_slab_middle_A": {"Ti": -0.09}}, "structure": {"cell": {"a": 2.952, "c": 4.813}, "sites": [["Ti", "2d", "1/3", "2/3", 0.2688], ["O", "1a", 0, 0, 0]], "relaxed_in": "r²SCAN", "starting_structure": "a calculated one from the Materials Project", "slab": {"atoms": 21, "thickness_A": 15.8, "surface_cell": {"a": 2.95, "b": 5.65, "gamma": 105.2}}}, "ground_state": {"method": "r²SCAN", "program": "dft", "energy_above_hull_meV_per_atom": 6, "magnetic_order": "none"}, "notes_on_the_results": {"notes": ["The remaining notes are on the crystal's structure and ground state.", "The crystal lies 6 meV per atom above another structure of this formula, one built by analogy with a form of Ti₆O₂N, in space group Pnnm."]}, "run_times": {"this_property": ["The learned potential PET-OMat, first guess at the structure, which DFT may not use (3 atoms): 10 s on 4 vCPUs (AMD EPYC).", "The learned potential PET-OMat, screening and relaxations of candidate slabs, 3 runs (at most 112 atoms): from 18 s (1 face) to 91 s (12 faces) on 16 vCPUs, summing to 2.1 min.", "r²SCAN relaxation in a fixed cell, 4 runs (cell with vacuum): from 56 s (21 atoms, 91 k-points, 6 steps) to 1.8 min (18 atoms, 104 k-points, 6 steps) on 16 vCPUs (AMD EPYC), summing to 5.8 min.", "r²SCAN single point, 6 runs: from 11 s (18 atoms, 209 k-points, cell with vacuum) to 30 s (6 atoms, 3,120 k-points) on 16 vCPUs, summing to 2.2 min.", "r²SCAN single point, 2 runs (3 atoms): 25 s (5,510 k-points) and 33 s (5,928 k-points) on 4 vCPUs (AMD EPYC).", "Together these used 2.8 vCPU-hours.", "These runs were for 4 cuts of its faces together."]}}